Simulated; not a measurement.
{"formula": "ScIr3B3", "space_group": "P6_3/m", "property": "plasma frequency and Fermi velocity", "method": {"name": "r²SCAN", "program": "The DFT code and BoltzTraP2 26.3.1", "known_error": "In our tests on 28 metals, its plasma frequencies missed the measured ones by 13% in the median and were mostly too high, most of all in the magnets Fe and FeSn, at 1.7 and 2.6 times the measured."}, "notes": ["BoltzTraP2 interpolated the bands from 364 irreducible k-points. The sums over the Fermi surface are at 300 K, without spin–orbit coupling. The plasma frequency is Drude's, unscreened. All electrons are taken to have one mean free path λ, which isn't calculated. Correlations that make electrons heavier are left out."], "structure": {"cell": {"a": 7.432, "c": 3.562}, "sites": [["Sc", "2c", "1/3", "2/3", 0.25], ["Ir", "6h", 0.3301, 0.0688, 0.25], ["B", "6h", 0.4451, 0.3926, 0.25]], "relaxed_in": "r²SCAN", "starting_structure": "a calculated one from the Alexandria database"}, "values": {"plasma_frequency_eV": 4.08, "rms_fermi_velocity_1e5_m_per_s": 4.8, "resistivity_times_mean_free_path_1e-16_ohm_m2": 14.9, "lowest_plasma_frequency_eV": 2.04, "highest_plasma_frequency_eV": 6.44, "resistivity_times_mean_free_path_along_best_axis_1e-16_ohm_m2": 6.1, "resistivity_times_mean_free_path_along_worst_axis_1e-16_ohm_m2": 53.6}, "ground_state": {"method": "r²SCAN", "program": "dft", "energy_above_hull_meV_per_atom": 103, "magnetic_order": "none"}, "notes_on_the_results": {"notes": ["The plasma frequency is 2.04 eV in the ab plane and 6.44 along c, with a root mean square of 4.08. On their own k-mesh, these sums have 0.34 states per eV and atom at the Fermi level.", "The resistivity times λ is 53.6 × 10⁻¹⁶ Ω m² in the ab plane and 6.10 along c, with a harmonic mean of 14.9."]}, "run_times": {"this_property": ["r²SCAN single point with band energies, 5 runs (14 atoms, 297 k-points): from 6 s (bands at 63 k-points) to 13 s (bands at 320 k-points) on 16 vCPUs (AMD EPYC), summing to 54 s.", "BoltzTraP2, band interpolation and Boltzmann transport, 3 runs (14 atoms, 6 bands): from 3 s (63 irreducible k-points) to 4 s (364 irreducible k-points) on 4 vCPUs (AMD EPYC), summing to 11 s.", "Together these used 15 vCPU-minutes."]}}